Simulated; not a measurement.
{"formula": "LaSb", "space_group": "P4/mmm", "property": "orbital make-up of the electronic states", "method": {"name": "r²SCAN+rVV10, with Löwdin's projections of the states", "program": "our DFT code", "known_error": "In our tests on 61 crystals, our DFT code and VASP agreed within 0.05 eV on a centre and 1 point on a share nine times in ten, but another choice of orbitals often changes a share by 10 to 60% of itself, and typically moves a centre by 0.1 eV, or by 0.3 for an early metal's d and 0.7 for a metal's p."}, "notes": ["Our DFT code projects the states on free atoms' orbitals, made orthogonal by Löwdin's method, and our own script averages over energy, so counts and shares are approximate.", "A shell's centre is the mean energy of the middle 80% of its filled states, over all its element's atoms, and its marks are the means around their 10% and 90% points. Its count includes its share of the bonds, so a formally empty shell has one too.", "Energies are from the Fermi level, and states are counted down to −12 eV, or −17 for La 5d, Sb 5s and Sb 5p. A shell may have gaps between its marks, so its centre is a mean and needn't be a level. Weight in a distant band can pull a mark far out, and the centre too.", "Densities of states are of both spins, and are converged to about 5%, except beside narrow peaks and in dips. Those at the Fermi level are averaged over about 0.1 eV, so beside a steep edge they take in its tail.", "The rest of the states lies in shells that aren't named, such as most elements' outer s, or in no orbital, as between the atoms. Most metals' empty p shells aren't projected on, so their neighbours' counts and shares take in part of that weight.", "The d shell of La is wide enough to take in part of the neighbours' states, so its weight in the filled states and at the Fermi level can be too high.", "The f shell of La is empty in the free atom, so its count is mixed in from other states, and its weight in the filled states and at the Fermi level depends much on the projection.", "These states are calculated without spin–orbit coupling, which would split Sb 5p."], "structure": {"cell": {"a": 4.174, "c": 3.442}, "sites": [["La", "1a", 0, 0, 0], ["Sb", "1d", 0.5, 0.5, 0.5]], "relaxed_in": "r²SCAN+rVV10", "starting_structure": "a calculated one from the Materials Project"}, "values": {"filled_shells": {"La 5d": {"electrons_per_atom": 2.1, "centre_eV": null, "lower_mark_eV": null, "upper_mark_eV": -0.3}, "La 4f": {"electrons_per_atom": 0.2, "centre_eV": -1.61, "lower_mark_eV": -4.2, "upper_mark_eV": -0.4}, "Sb 5s": {"electrons_per_atom": 1.6, "centre_eV": -9.24, "lower_mark_eV": -10.0, "upper_mark_eV": -6.9}, "Sb 5p": {"electrons_per_atom": 3.5, "centre_eV": -2.51, "lower_mark_eV": -3.9, "upper_mark_eV": -1.0}}, "states_at_the_fermi_level_per_eV_per_atom": 0.34, "mean_states_per_eV_per_atom_in_ranges_from_the_fermi_level": {"−1.5 to 0 eV": 0.59, "−0.3 to 0 eV": 0.49, "0 to 0.3 eV": 0.24, "0 to 1.5 eV": 0.86}, "shares_at_the_fermi_level_percent": {"La 5d": 64, "Sb 5p": 21, "La 4f": 7, "Sb 5s": 2, "the rest": 6}, "states_at_the_fermi_level_per_eV_per_atom_of_its_element": {"La 5d": 0.43, "La 4f": 0.046, "Sb 5s": 0.012, "Sb 5p": 0.14}}, "ground_state": {"method": "r²SCAN+rVV10", "program": "our DFT code", "energy_above_hull_meV_per_atom": 285, "magnetic_order": "none"}, "notes_on_the_results": {"notes": ["Part of La 5d lies far down, among the s bands, which pull its lower mark down to −7.4 eV, and can pull its centre too, which comes out at −2.34 eV, so neither is given as a value.", "Within 1.5 eV of the Fermi level the density of states, per eV and atom and averaged over about 0.1 eV, is highest (1.88) at the upper end of that range. Within 1.5 eV of the Fermi level it is lowest (0.20) at +0.20 eV.", "The remaining notes are on the crystal's structure and ground state.", "The crystal lies 285 meV per atom above another structure of this formula, a measured one (COD 1537613) in space group Fm-3m."]}, "run_times": {"this_property": ["Our DFT code, r²SCAN+rVV10 single point with density of states (2 atoms, 810 k-points, 4,864-point k-mesh for the density of states): 16 s on 4 vCPUs (AMD EPYC)."]}}